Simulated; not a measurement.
{"formula": "C14H8Li2O4", "space_group": "P2_1/c", "property": "Bader charges", "method": {"name": "r²SCAN+rVV10, with Bader's analysis of the density", "program": "our DFT code", "known_error": "In our tests on over 100 crystals, our DFT code's and VASP's mean charges of an element differed by 0.01 e in the median, and by about 0.3 e at most, in perchlorates, where our DFT code's match a calculation with all the electrons."}, "notes": ["Sites are numbered by element in the order of the structure's list, and are given only where an element's atoms differ by 0.05 e or more.", "A Bader charge is not an oxidation state: in a salt it's usually smaller, and in an alloy it also counts how the atoms share the space.", "Our own script averages the atoms' charges, and gives any maximum of the density on a bond between two like atoms of a non-metal or metalloid to those atoms.", "The remaining notes are on the crystal's structure and ground state.", "The gap in r²SCAN+rVV10 is typically 20 to 30% too narrow, by our tests."], "structure": {"cell": {"a": 12.675, "b": 5.183, "c": 8.044, "beta": 98.77}, "sites": [["Li", "4e", 0.0103, 0.1095, 0.1515], ["H", "4e", 0.2284, 0.5936, 0.4264], ["H", "4e", 0.2566, 0.2007, 0.2049], ["H", "4e", 0.411, 0.6374, 0.3712], ["H", "4e", 0.4411, 0.1575, 0.1579], ["C", "4e", 0.1209, 0.6071, 0.1117], ["C", "4e", 0.2295, 0.5571, 0.0682], ["C", "4e", 0.2751, 0.74, 0.9737], ["C", "4e", 0.2908, 0.1549, 0.6312], ["C", "4e", 0.3794, 0.7152, 0.9451], ["C", "4e", 0.3959, 0.1774, 0.6043], ["C", "4e", 0.4435, 0.5089, 0.0124], ["O", "4e", 0.0782, 0.6788, 0.5666], ["O", "4e", 0.0785, 0.0571, 0.6971]], "relaxed_in": "r²SCAN+rVV10", "starting_structure": "a measured one from the Crystallography Open Database"}, "values": {"mean_charges_e": {"Li": 0.91, "H": 0.07, "C": 0.22, "O": -1.35}, "charges_of_unlike_sites_e": {"C1": 1.72, "C2": -0.03, "C3": -0.04, "C4": -0.03, "C5": -0.04, "C6": -0.05, "C7": -0.03}, "mean_basin_volumes_Å3": {"Li": 3.2, "H": 5.8, "C": 9.9, "O": 17.6}}, "ground_state": {"method": "r²SCAN+rVV10", "program": "our DFT code", "energy_above_hull_meV_per_atom": 144, "magnetic_order": "none"}, "run_times": {"this_property": ["Our DFT code, r²SCAN+rVV10 single point with Bader charges (56 atoms, 72 k-points): 25 s on 16 vCPUs (AMD EPYC)."]}}